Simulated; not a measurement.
{"material": "amorphous GeSiO₄ on Si", "family": "amorphous insulators on silicon, germanium and other cubic channels", "design": {"channel": "Si", "host": "Ge", "guest": "Si", "share": 0.5, "nitrogen": 0}, "what": "one periodic stack of amorphous GeSiO₄ and Si(001), with two interfaces", "formula": "Ge21O100Si109", "method": "A stack is periodic, with two abrupt interfaces on Si(001), and has no native oxide, interlayer, hydrogen or fixed charge. The insulator has just enough extra anions to take the electrons of the faces' cut bonds. The insulator was melted and quenched between the faces by the learned potential PET-MAD, with every mass set to 25 u, under restraints that keep the channel whole, its back bonds free of anions, the anions apart and the film unpolarised. Then r²SCAN relaxed it for up to about eight steps at one k-point, with the channel's inner planes held, and lined up the two sides by the potentials at their atoms. The insulator's edges are medians over 6 cells of the glass alone, which PET-MAD quenched and r²SCAN relaxed. They are from PBE0 with 1/ε∞ of exact exchange, in one snapshot of PET-MAD's zero-point and 300 K vibrations. The channel's edges are HSE06's at r²SCAN's lattice, with the valence edge raised as spin–orbit coupling raises r²SCAN's. The code is our DFT code, but for the channel's lattice and spin–orbit shift and the glass's ε∞, which are VASP's.", "check_against_measurements": {"summary": "This method failed its check, against internal photoemission from one group on 12 channels and photoemission from seven groups on silicon. Between channels, a change in the insulator's conduction edge over the channel's valence edge was 0.68 eV off (root mean square), where 0.5 was allowed and predicting no change gives 0.70. A change of insulator was 0.69 eV off for electrons, against 0.64, and 0.87 for holes, against 0.92. Without silica, both were about twice as far off as predicting no change. Against internal photoemission, the conduction edges of insulators other than silica lay 0.5 eV too low on silicon, on average, and 0.5 eV too high on germanium. Barriers for holes were 0.7 eV too high on average, and Al₂O₃'s and HfO₂'s on silicon 0.9 to 2.3 eV too high. Nine of the alloy channels weren't compared, SiGe among them. The channel's gap, which the barrier for electrons subtracts, is unchecked, as are the density, the permittivity and the bonds.", "properties": {}}, "caveats": ["The potential feels no long-range field, and it sets where the ions near the interface end up, and so the interface's dipole. Melting eight pairs again in r²SCAN moved their mean barriers by up to 0.7 eV, and the standard errors leave that out.", "A stack has a gap if r²SCAN gives it over 0.3 eV at its one k-point. The others are averaged in, and the mean is unsound if they are the majority.", "By our own rule, a cell is partly crystallised if its cations' strongest Bragg peak is over half a perfect crystal's. Glassy ones have 0.15 to 0.4 of it, and some lie between.", "The hybrid's gaps of these glasses can miss those of real films by about 2 eV either way. Silica's is 9.9 eV against a measured 8.9 (Afanas'ev and Stesmans, 2000)."], "against_photoemission": "This very pair wasn't compared. In the check's Si₀.₆Hf₀.₄O₂ on Si, the insulator's conduction edge over the channel's valence edge is 0.28 eV above one group's measured value, and the barrier for holes is 1.22 eV above one group's measured value. In the check's SiO₂ on Si, the insulator's conduction edge over the channel's valence edge is 0.11 eV below the median of 3 series of measurements (whose values span 0.2 eV), and the barrier for holes is 1.13 eV above the median of 5 series of measurements (whose values span 0.5 eV). This design may miss by another amount.", "this_stack": {"electron_barrier_ev": null, "hole_barrier_ev": null, "r2scan_gap_at_one_k_point_ev": 0.258}, "mean_of_all_stacks": {"electron_barrier_ev": null, "hole_barrier_ev": null, "percent_with_a_gap": 0.0}, "partly_crystallised": false, "strongest_bragg_peak_of_the_cations": 0.257, "mean_atom_of_the_channel_faces": {"bonds_to_insulator_anions": 2.188, "bonds_to_insulator_cations": 0.0, "bonds_along_the_face": 0.0, "share_with_under_four_bonds": 0.0}, "largest_force_left_ev_angstrom": 0.136, "quench_ps": 14.1, "structure_from_learned_potential": {"lattice_angstrom": [[10.88, 0.0, 0.0], [0.0, 10.88, 0.0], [0.0, 0.0, 32.48]], "sites_fractional": [["Si", 0.0127, 0.0253, 0.4158], ["Si", 0.2492, 0.1699, 0.4416], ["Si", 0.0393, 0.5124, 0.4221], ["Si", 0.25, 0.7124, 0.4385], ["Si", 0.5196, 0.0011, 0.4161], ["Si", 0.7189, 0.2111, 0.4142], ["Si", 0.5188, 0.5219, 0.4232], ["Si", 0.7279, 0.7275, 0.4139], ["Si", 0.1286, 0.3791, 0.3749], ["Si", 0.368, 0.1209, 0.381], ["Si", 0.1152, 0.8806, 0.3747], ["Si", 0.3689, 0.6302, 0.3814], ["Si", 0.6164, 0.372, 0.3799], ["Si", 0.8716, 0.1239, 0.3728], ["Si", 0.6262, 0.8696, 0.3726], ["Si", 0.8828, 0.6147, 0.38], ["Si", 0.0009, 0.2538, 0.3348], ["Si", 0.2494, 0.9987, 0.3359], ["Si", 0.9966, 0.7456, 0.3358], ["Si", 0.2533, 0.503, 0.3358], ["Si", 0.4921, 0.2488, 0.3372], ["Si", 0.7501, 0.9968, 0.3326], ["Si", 0.4934, 0.7466, 0.3351], ["Si", 0.7498, 0.4948, 0.3373], ["Si", 0.125, 0.125, 0.2931], ["Si", 0.375, 0.375, 0.2931], ["Si", 0.125, 0.625, 0.2931], ["Si", 0.375, 0.875, 0.2931], ["Si", 0.625, 0.125, 0.2931], ["Si", 0.875, 0.375, 0.2931], ["Si", 0.625, 0.625, 0.2931], ["Si", 0.875, 0.875, 0.2931], ["Si", 0.0, 0.0, 0.2512], ["Si", 0.25, 0.25, 0.2512], ["Si", 0.0, 0.5, 0.2512], ["Si", 0.25, 0.75, 0.2512], ["Si", 0.5, 0.0, 0.2512], ["Si", 0.75, 0.25, 0.2512], ["Si", 0.5, 0.5, 0.2512], ["Si", 0.75, 0.75, 0.2512], ["Si", 0.125, 0.375, 0.2094], ["Si", 0.375, 0.125, 0.2094], ["Si", 0.125, 0.875, 0.2094], ["Si", 0.375, 0.625, 0.2094], ["Si", 0.625, 0.375, 0.2094], ["Si", 0.875, 0.125, 0.2094], ["Si", 0.625, 0.875, 0.2094], ["Si", 0.875, 0.625, 0.2094], ["Si", 0.0, 0.25, 0.1675], ["Si", 0.25, 0.0, 0.1675], ["Si", 0.0, 0.75, 0.1675], ["Si", 0.25, 0.5, 0.1675], ["Si", 0.5, 0.25, 0.1675], ["Si", 0.75, 0.0, 0.1675], ["Si", 0.5, 0.75, 0.1675], ["Si", 0.75, 0.5, 0.1675], ["Si", 0.125, 0.125, 0.1256], ["Si", 0.375, 0.375, 0.1256], ["Si", 0.125, 0.625, 0.1256], ["Si", 0.375, 0.875, 0.1256], ["Si", 0.625, 0.125, 0.1256], ["Si", 0.875, 0.375, 0.1256], ["Si", 0.625, 0.625, 0.1256], ["Si", 0.875, 0.875, 0.1256], ["Si", 0.006, 0.9938, 0.0857], ["Si", 0.2563, 0.2443, 0.0845], ["Si", 0.002, 0.5009, 0.084], ["Si", 0.2433, 0.7577, 0.0833], ["Si", 0.4962, 0.0012, 0.0812], ["Si", 0.7423, 0.254, 0.0856], ["Si", 0.4967, 0.5035, 0.0814], ["Si", 0.7504, 0.7444, 0.0815], ["Si", 0.1254, 0.3663, 0.0462], ["Si", 0.3715, 0.1273, 0.0366], ["Si", 0.1241, 0.8803, 0.0374], ["Si", 0.3622, 0.6363, 0.0404], ["Si", 0.6257, 0.375, 0.0399], ["Si", 0.8726, 0.1213, 0.0516], ["Si", 0.621, 0.8731, 0.0403], ["Si", 0.8775, 0.6116, 0.0383], ["Si", 0.9964, 0.2384, 0.0106], ["Si", 0.2082, 0.042, 0.9945], ["Si", 0.9734, 0.7692, 0.9996], ["Si", 0.2323, 0.4427, 0.9903], ["Si", 0.4776, 0.28, 0.9966], ["Si", 0.7749, 0.9877, 0.0084], ["Si", 0.4942, 0.7464, 0.9994], ["Si", 0.7932, 0.4429, 0.9979], ["Ge", 0.1974, 0.607, 0.832], ["O", 0.079, 0.0116, 0.5276], ["O", 0.315, 0.703, 0.8471], ["O", 0.3968, 0.8921, 0.8858], ["O", 0.2228, 0.8584, 0.4507], ["Si", 0.8094, 0.0605, 0.9181], ["O", 0.4899, 0.0699, 0.5639], ["O", 0.867, 0.851, 0.526], ["O", 0.1248, 0.2816, 0.8849], ["O", 0.0177, 0.1292, 0.5944], ["O", 0.1648, 0.4424, 0.7123], ["Ge", 0.5855, 0.1197, 0.831], ["Ge", 0.0537, 0.4677, 0.6753], ["O", 0.6498, 0.5289, 0.5891], ["O", 0.5791, 0.2736, 0.5937], ["O", 0.2973, 0.0842, 0.4801], ["O", 0.9454, 0.3514, 0.6845], ["O", 0.8979, 0.3359, 0.9879], ["Si", 0.5267, 0.2104, 0.5525], ["O", 0.4564, 0.8615, 0.7087], ["Si", 0.3358, 0.8491, 0.8425], ["O", 0.7861, 0.763, 0.6688], ["O", 0.84, 0.7458, 0.7956], ["O", 0.0428, 0.0878, 0.8266], ["O", 0.5578, 0.5552, 0.901], ["O", 0.4821, 0.4882, 0.4713], ["O", 0.6022, 0.6618, 0.7582], ["Si", 0.5526, 0.157, 0.9155], ["O", 0.6273, 0.6241, 0.4274], ["O", 0.2739, 0.4863, 0.5245], ["Ge", 0.8157, 0.7852, 0.6167], ["O", 0.8254, 0.3772, 0.5182], ["O", 0.8662, 0.3969, 0.6028], ["O", 0.9675, 0.818, 0.7261], ["Si", 0.9267, 0.4788, 0.5041], ["O", 0.8692, 0.8764, 0.9981], ["O", 0.6831, 0.6837, 0.523], ["O", 0.548, 0.2556, 0.953], ["O", 0.0982, 0.4762, 0.6234], ["O", 0.2641, 0.9958, 0.95], ["O", 0.721, 0.7186, 0.934], ["Ge", 0.4443, 0.5696, 0.6736], ["O", 0.8272, 0.9215, 0.9018], ["O", 0.205, 0.8822, 0.6809], ["O", 0.1741, 0.5214, 0.8761], ["Si", 0.6579, 0.5578, 0.7281], ["Ge", 0.5916, 0.4107, 0.6202], ["O", 0.3654, 0.6907, 0.6511], ["Ge", 0.8888, 0.6966, 0.7029], ["O", 0.9225, 0.5205, 0.819], ["O", 0.9525, 0.4448, 0.8971], ["O", 0.8825, 0.6167, 0.492], ["Si", 0.932, 0.6687, 0.8251], ["O", 0.6434, 0.8965, 0.7739], ["Ge", 0.3998, 0.5741, 0.5087], ["O", 0.2116, 0.9289, 0.8393], ["O", 0.411, 0.3071, 0.7671], ["Si", 0.6056, 0.5409, 0.8535], ["O", 0.3476, 0.8938, 0.537], ["O", 0.4076, 0.2821, 0.5365], ["Si", 0.6428, 0.5931, 0.9399], ["O", 0.6206, 0.4262, 0.7473], ["Ge", 0.3555, 0.8446, 0.6665], ["O", 0.2693, 0.5822, 0.0036], ["Si", 0.946, 0.0613, 0.6323], ["O", 0.807, 0.5786, 0.7274], ["O", 0.0194, 0.4976, 0.5424], ["Si", 0.3713, 0.9872, 0.5763], ["O", 0.3392, 0.6935, 0.4792], ["O", 0.5038, 0.0327, 0.9385], ["O", 0.1453, 0.2526, 0.5393], ["O", 0.8997, 0.6931, 0.8726], ["O", 0.0108, 0.6212, 0.6798], ["Ge", 0.2687, 0.3279, 0.516], ["O", 0.9848, 0.7415, 0.9498], ["Si", 0.1001, 0.4208, 0.9022], ["Ge", 0.8612, 0.7718, 0.916], ["O", 0.8928, 0.9285, 0.6159], ["O", 0.7895, 0.2507, 0.4556], ["O", 0.2503, 0.0734, 0.5814], ["Si", 0.802, 0.7387, 0.5004], ["O", 0.829, 0.1523, 0.642], ["O", 0.6892, 0.3659, 0.6607], ["Ge", 0.9705, 0.5162, 0.5927], ["O", 0.766, 0.064, 0.9657], ["O", 0.3921, 0.538, 0.7231], ["O", 0.6188, 0.1076, 0.4293], ["O", 0.4139, 0.8672, 0.8006], ["Ge", 0.931, 0.9905, 0.5083], ["O", 0.2582, 0.3063, 0.4622], ["Ge", 0.2436, 0.5524, 0.7417], ["O", 0.7368, 0.4847, 0.9536], ["Si", 0.5401, 0.3657, 0.7846], ["O", 0.1078, 0.1323, 0.4314], ["O", 0.6943, 0.1341, 0.8978], ["O", 0.2344, 0.505, 0.7927], ["O", 0.5176, 0.4716, 0.8207], ["Si", 0.348, 0.1739, 0.7574], ["O", 0.0955, 0.1433, 0.9865], ["O", 0.393, 0.9221, 0.6207], ["Ge", 0.1265, 0.84, 0.7265], ["O", 0.2658, 0.1332, 0.7972], ["Ge", 0.6792, 0.7511, 0.7939], ["O", 0.6322, 0.6847, 0.8405], ["O", 0.1295, 0.6239, 0.4391], ["O", 0.8504, 0.1234, 0.5221], ["O", 0.6015, 0.587, 0.6827], ["Ge", 0.1719, 0.1791, 0.6704], ["O", 0.1388, 0.9571, 0.7624], ["O", 0.2625, 0.1597, 0.717], ["O", 0.4713, 0.641, 0.5517], ["O", 0.9368, 0.1301, 0.9083], ["O", 0.9408, 0.9708, 0.4555], ["O", 0.3611, 0.3687, 0.9845], ["Ge", 0.8342, 0.3112, 0.6472], ["O", 0.4853, 0.19, 0.8733], ["O", 0.6334, 0.2202, 0.518], ["O", 0.9078, 0.6665, 0.5955], ["Si", 0.7744, 0.2419, 0.5048], ["O", 0.4441, 0.4477, 0.6384], ["O", 0.2072, 0.7083, 0.7421], ["O", 0.8948, 0.2866, 0.8403], ["Ge", 0.4912, 0.923, 0.7572], ["Ge", 0.3347, 0.927, 0.4843], ["O", 0.0744, 0.7027, 0.8171], ["O", 0.9955, 0.4341, 0.4625], ["O", 0.1471, 0.4357, 0.9495], ["Si", 0.8721, 0.4273, 0.8545], ["Si", 0.1235, 0.1179, 0.56], ["O", 0.7299, 0.4603, 0.8603], ["Si", 0.3936, 0.9351, 0.9331], ["O", 0.6221, 0.2593, 0.8049], ["O", 0.4671, 0.0807, 0.7545], ["Si", 0.6155, 0.6569, 0.5662], ["O", 0.5572, 0.6233, 0.9793], ["O", 0.4743, 0.9231, 0.4568], ["O", 0.4216, 0.8215, 0.9637], ["Si", 0.1638, 0.0268, 0.8054], ["Ge", 0.0047, 0.1934, 0.8641], ["O", 0.042, 0.0652, 0.671], ["O", 0.7656, 0.7963, 0.4564], ["O", 0.6654, 0.7708, 0.5954]]}, "structure_after_r2scan": {"lattice_angstrom": [[10.88, 0.0, 0.0], [0.0, 10.88, 0.0], [0.0, 0.0, 32.48]], "sites_fractional": [["Si", 0.025, 0.0188, 0.4144], ["Si", 0.2589, 0.1702, 0.4397], ["Si", 0.0477, 0.5164, 0.4212], ["Si", 0.2504, 0.7266, 0.4337], ["Si", 0.527, 0.0021, 0.4161], ["Si", 0.724, 0.2139, 0.4153], ["Si", 0.5273, 0.5221, 0.4212], ["Si", 0.735, 0.7288, 0.4141], ["Si", 0.1311, 0.3802, 0.3735], ["Si", 0.3735, 0.1186, 0.3793], ["Si", 0.131, 0.864, 0.3783], ["Si", 0.3777, 0.6301, 0.3814], ["Si", 0.6221, 0.3706, 0.3791], ["Si", 0.8771, 0.1234, 0.3748], ["Si", 0.6317, 0.87, 0.3721], ["Si", 0.8889, 0.6168, 0.3788], ["Si", 0.0015, 0.2531, 0.335], ["Si", 0.2476, 0.9952, 0.3363], ["Si", 0.0012, 0.75, 0.3354], ["Si", 0.2581, 0.5063, 0.3356], ["Si", 0.4956, 0.2496, 0.3366], ["Si", 0.7539, 0.0005, 0.3331], ["Si", 0.4964, 0.7476, 0.3349], ["Si", 0.7523, 0.4966, 0.3371], ["Si", 0.125, 0.125, 0.2931], ["Si", 0.375, 0.375, 0.2931], ["Si", 0.125, 0.625, 0.2931], ["Si", 0.375, 0.875, 0.2931], ["Si", 0.625, 0.125, 0.2931], ["Si", 0.875, 0.375, 0.2931], ["Si", 0.625, 0.625, 0.2931], ["Si", 0.875, 0.875, 0.2931], ["Si", 0.0, 0.0, 0.2512], ["Si", 0.25, 0.25, 0.2512], ["Si", 0.0, 0.5, 0.2512], ["Si", 0.25, 0.75, 0.2512], ["Si", 0.5, 0.0, 0.2512], ["Si", 0.75, 0.25, 0.2512], ["Si", 0.5, 0.5, 0.2512], ["Si", 0.75, 0.75, 0.2512], ["Si", 0.125, 0.375, 0.2094], ["Si", 0.375, 0.125, 0.2094], ["Si", 0.125, 0.875, 0.2094], ["Si", 0.375, 0.625, 0.2094], ["Si", 0.625, 0.375, 0.2094], ["Si", 0.875, 0.125, 0.2094], ["Si", 0.625, 0.875, 0.2094], ["Si", 0.875, 0.625, 0.2094], ["Si", 0.0, 0.25, 0.1675], ["Si", 0.25, 0.0, 0.1675], ["Si", 0.0, 0.75, 0.1675], ["Si", 0.25, 0.5, 0.1675], ["Si", 0.5, 0.25, 0.1675], ["Si", 0.75, 0.0, 0.1675], ["Si", 0.5, 0.75, 0.1675], ["Si", 0.75, 0.5, 0.1675], ["Si", 0.125, 0.125, 0.1256], ["Si", 0.375, 0.375, 0.1256], ["Si", 0.125, 0.625, 0.1256], ["Si", 0.375, 0.875, 0.1256], ["Si", 0.625, 0.125, 0.1256], ["Si", 0.875, 0.375, 0.1256], ["Si", 0.625, 0.625, 0.1256], ["Si", 0.875, 0.875, 0.1256], ["Si", 0.0046, 0.9952, 0.0859], ["Si", 0.2546, 0.2467, 0.0845], ["Si", 0.0011, 0.5023, 0.0839], ["Si", 0.2431, 0.7584, 0.0836], ["Si", 0.495, 0.003, 0.0815], ["Si", 0.7422, 0.2542, 0.0857], ["Si", 0.4965, 0.5051, 0.0819], ["Si", 0.7491, 0.7463, 0.0814], ["Si", 0.1267, 0.3709, 0.046], ["Si", 0.3709, 0.1303, 0.0369], ["Si", 0.1245, 0.8834, 0.0379], ["Si", 0.3645, 0.6388, 0.0415], ["Si", 0.6265, 0.3781, 0.0406], ["Si", 0.8737, 0.1238, 0.0512], ["Si", 0.6219, 0.8788, 0.0402], ["Si", 0.8772, 0.615, 0.0382], ["Si", 0.9979, 0.2421, 0.0107], ["Si", 0.2073, 0.0453, 0.9955], ["Si", 0.9745, 0.7738, 0.0007], ["Si", 0.2354, 0.448, 0.9903], ["Si", 0.4771, 0.2846, 0.9986], ["Si", 0.7768, 0.9912, 0.0079], ["Si", 0.496, 0.7505, 0.0007], ["Si", 0.7936, 0.4461, 0.9983], ["Ge", 0.1965, 0.625, 0.8328], ["O", 0.0935, 0.0136, 0.5281], ["O", 0.3171, 0.7195, 0.8459], ["O", 0.4001, 0.9036, 0.8866], ["O", 0.2264, 0.8655, 0.4557], ["Si", 0.8075, 0.0684, 0.9179], ["O", 0.51, 0.0738, 0.5667], ["O", 0.8754, 0.86, 0.5257], ["O", 0.1218, 0.2996, 0.8838], ["O", 0.0373, 0.1358, 0.5946], ["O", 0.1792, 0.464, 0.7107], ["Ge", 0.5605, 0.1368, 0.8349], ["Ge", 0.0634, 0.4835, 0.6752], ["O", 0.6475, 0.5377, 0.5917], ["O", 0.5516, 0.289, 0.597], ["O", 0.3079, 0.0891, 0.4791], ["O", 0.9551, 0.3675, 0.6836], ["O", 0.8985, 0.3392, 0.9879], ["Si", 0.5381, 0.2158, 0.5544], ["O", 0.4754, 0.8785, 0.7101], ["Si", 0.3368, 0.8661, 0.8433], ["O", 0.7952, 0.7758, 0.6673], ["O", 0.8427, 0.7709, 0.798], ["O", 0.0438, 0.1079, 0.827], ["O", 0.5596, 0.5704, 0.9026], ["O", 0.4926, 0.4858, 0.4691], ["O", 0.6134, 0.6826, 0.7608], ["Si", 0.5499, 0.1595, 0.9194], ["O", 0.6358, 0.6242, 0.4266], ["O", 0.2956, 0.4825, 0.5249], ["Ge", 0.8229, 0.7973, 0.6148], ["O", 0.8456, 0.3894, 0.5186], ["O", 0.8752, 0.4162, 0.6024], ["O", 0.9754, 0.8342, 0.7257], ["Si", 0.9464, 0.4901, 0.5037], ["O", 0.8679, 0.8791, 0.9945], ["O", 0.7099, 0.6745, 0.5247], ["O", 0.5557, 0.2577, 0.9564], ["O", 0.1094, 0.492, 0.6235], ["O", 0.2618, 0.9954, 0.951], ["O", 0.73, 0.7235, 0.9339], ["Ge", 0.453, 0.5857, 0.679], ["O", 0.8373, 0.9307, 0.9026], ["O", 0.2252, 0.9172, 0.6867], ["O", 0.1739, 0.5405, 0.8768], ["Si", 0.6683, 0.5746, 0.7322], ["Ge", 0.5896, 0.421, 0.6231], ["O", 0.3697, 0.7054, 0.6568], ["Ge", 0.8962, 0.7121, 0.7024], ["O", 0.9265, 0.542, 0.8185], ["O", 0.9527, 0.4635, 0.8967], ["O", 0.9063, 0.6281, 0.4899], ["Si", 0.9366, 0.69, 0.8257], ["O", 0.6441, 0.921, 0.7776], ["Ge", 0.4095, 0.579, 0.5046], ["O", 0.2126, 0.9469, 0.8416], ["O", 0.4127, 0.3277, 0.7686], ["Si", 0.605, 0.5644, 0.8549], ["O", 0.3686, 0.8992, 0.5375], ["O", 0.4286, 0.269, 0.5268], ["Si", 0.6491, 0.6009, 0.9413], ["O", 0.6301, 0.4439, 0.7524], ["Ge", 0.3707, 0.8611, 0.6694], ["O", 0.2756, 0.5867, 0.0032], ["Si", 0.9536, 0.0734, 0.6308], ["O", 0.8168, 0.5972, 0.7294], ["O", 0.0374, 0.5115, 0.5424], ["Si", 0.3889, 0.9924, 0.5767], ["O", 0.3466, 0.6931, 0.4742], ["O", 0.5009, 0.0362, 0.9423], ["O", 0.1625, 0.2555, 0.5375], ["O", 0.9126, 0.7096, 0.8736], ["O", 0.0182, 0.6365, 0.6799], ["Ge", 0.2868, 0.3265, 0.5128], ["O", 0.9939, 0.7438, 0.9511], ["Si", 0.0999, 0.4378, 0.9024], ["Ge", 0.8706, 0.7815, 0.9182], ["O", 0.8962, 0.9427, 0.6137], ["O", 0.7823, 0.2659, 0.4573], ["O", 0.2683, 0.0787, 0.5791], ["Si", 0.8178, 0.7432, 0.5002], ["O", 0.8401, 0.17, 0.6378], ["O", 0.6968, 0.3738, 0.6603], ["Ge", 0.9835, 0.5315, 0.592], ["O", 0.7667, 0.0717, 0.9656], ["O", 0.402, 0.5593, 0.7289], ["O", 0.6244, 0.109, 0.4299], ["O", 0.4086, 0.8876, 0.8001], ["Ge", 0.9466, 0.9959, 0.5076], ["O", 0.2661, 0.3088, 0.4591], ["Ge", 0.249, 0.5711, 0.7431], ["O", 0.7381, 0.4871, 0.9535], ["Si", 0.5401, 0.3857, 0.7881], ["O", 0.1184, 0.1298, 0.429], ["O", 0.6847, 0.1291, 0.8971], ["O", 0.2286, 0.5219, 0.7933], ["O", 0.5152, 0.4958, 0.8223], ["Si", 0.345, 0.1963, 0.7589], ["O", 0.0955, 0.1466, 0.9857], ["O", 0.4047, 0.9288, 0.6219], ["Ge", 0.1329, 0.8598, 0.7292], ["O", 0.2732, 0.1492, 0.8004], ["Ge", 0.6822, 0.7755, 0.797], ["O", 0.6301, 0.7094, 0.8429], ["O", 0.1381, 0.6252, 0.4374], ["O", 0.8771, 0.1366, 0.5189], ["O", 0.611, 0.6001, 0.6867], ["Ge", 0.2032, 0.1316, 0.6707], ["O", 0.1401, 0.977, 0.7649], ["O", 0.2475, 0.1925, 0.7217], ["O", 0.4861, 0.6501, 0.5462], ["O", 0.9263, 0.1501, 0.9067], ["O", 0.9546, 0.9684, 0.4553], ["O", 0.362, 0.371, 0.983], ["Ge", 0.8446, 0.3277, 0.6461], ["O", 0.4742, 0.2015, 0.8796], ["O", 0.6628, 0.2299, 0.5284], ["O", 0.9204, 0.6814, 0.5947], ["Si", 0.7924, 0.2543, 0.5066], ["O", 0.448, 0.4632, 0.6447], ["O", 0.2184, 0.7288, 0.7409], ["O", 0.8928, 0.3086, 0.8391], ["Ge", 0.494, 0.9467, 0.759], ["Ge", 0.3444, 0.9322, 0.4852], ["O", 0.0782, 0.7232, 0.8153], ["O", 0.0099, 0.4376, 0.4622], ["O", 0.1495, 0.4469, 0.9493], ["Si", 0.8736, 0.4495, 0.8538], ["Si", 0.1399, 0.1225, 0.5592], ["O", 0.7319, 0.4863, 0.8587], ["Si", 0.3926, 0.9375, 0.935], ["O", 0.6116, 0.2767, 0.8112], ["O", 0.4602, 0.1005, 0.7507], ["Si", 0.6253, 0.6614, 0.565], ["O", 0.5661, 0.6307, 0.9811], ["O", 0.4822, 0.9242, 0.4565], ["O", 0.4224, 0.8196, 0.9634], ["Si", 0.1667, 0.0465, 0.808], ["Ge", 0.9994, 0.2137, 0.8638], ["O", 0.0403, 0.0706, 0.6716], ["O", 0.7701, 0.7978, 0.4569], ["O", 0.6732, 0.7788, 0.5935]]}, "definitions": "The barrier for holes is the channel's valence edge less the insulator's, and that for electrons is the insulator's conduction edge less the channel's. By our own rule, the glass's valence edge passes over one filled level for every 20 anions, which in oxides usually puts it 0.2 to 0.7 eV under the highest, and with nitrogen can put it further. Its conduction edge passes over up to as many empty levels that are spread over fewer than ten atoms.", "notes_on_the_results": {"why_null": "Most of this design's stacks have no gap, so charge can cross their interfaces and pin the line-up. The mean barriers are left null, as are those of each stack with no gap."}, "run_times": ["r²SCAN and HSE06 on the channel's crystal in our DFT code (8 atoms): 26 s on 16 vCPUs (Intel Xeon).", "melt, quench and vibrations of the glass with PET-MAD, 6 runs (114 atoms): 1,034 to 2,218 s each on 4 vCPUs (AMD EPYC, Intel Xeon).", "r²SCAN relaxation of the glass in our DFT code, 6 runs (114 atoms): 96 to 491 s each on 16 vCPUs (AMD EPYC).", "levels of the glass in our DFT code, once with HSE06 and twice with dielectric-dependent PBE0, 6 runs (114 atoms): 272 to 315 s each on 16 vCPUs (AMD EPYC).", "melt and quench of the insulator on the channel with PET-MAD, 10 runs (230 atoms): 519 to 1,600 s each on 16 vCPUs (AMD EPYC, Intel Xeon).", "r²SCAN relaxation of the stack in our DFT code, 10 runs (230 atoms): 78 to 550 s each on 16 vCPUs (AMD EPYC, Intel Xeon)."]}